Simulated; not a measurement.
{"series": "the step H in the O vacancy → the vacancy + H on a nearby anion, in a cell of charge +1, at the O vacancy of β-Ga₂O₃ in a stack of amorphous Al₂O₃ on β-Ga₂O₃(-201), by its depth at interface 1, β-Ga₂O₃(-201) under amorphous Al₂O₃", "what_changes": "its depth, and with it the local bonds and strain, which differ from site to site", "about": "These values are gathered from the members' own records, and the series may have further members that aren't given here. A pair of members is compared in the methods that have both. The methods disagree on it if two put it in opposite orders, each by more than any stated margin, and it's otherwise too close to tell if one is within that margin. Signs are counted likewise. A percentage is null where the mean size is within the margin. Agreement between methods doesn't show that they're right.", "quantities": [{"quantity": "the barrier from the start, in eV", "methods_and_checks": ["Plane-wave PAW DFT, with waves that fade out about a cutoff of 510 eV and end at 561, the one k-point (¼, ¼, ¼) and 0.01 eV of Gaussian smearing. A learned potential proposed each route, and r²SCAN and HSE06 each relaxed its ends and its elastic band, unless a member's note says otherwise. The other hybrids are single points on HSE06's path, and the other functionals on r²SCAN's. Each member has its own lowest route, so the partner atoms can differ, as well as what the series changes. A route has a start and an end. Each is this route's own local minimum, with the reactants or the products side by side, and their lowest form can lie well under it. Against 10 measured activation energies of H₂'s reaction with dangling bonds and of the H's loss, with zero-point terms, HSE06 was 0.35 eV off on average (16% of their size). That missed our marks, but beat predicting no change between like cases. The others' mean misses were: HISS 0.36 eV (17%), r²SCAN 0.39 eV (18%). At the Si and Ge of a channel, its barriers counted from H₂ in the gas were on average 0.33 eV too low (21%), and its energies to free an H atom 0.48 eV too high (18%). Some of the measured barriers count from H₂ dissolved in the oxide, which could move that first error by 0.1 eV (6%) either way. Those are all in Si, SiGe, SiC or SiO₂, and no other material's, passivant's or step's energy was checked. On amorphous Al₂O₃ on β-Ga₂O₃(-201): The Al₂O₃ has partly ordered, following the crystal, with its O in five planes, so it is no true glass, though its band edges are taken as the glass's."], "members": [{"member": "at a depth of 1.1 Å (O145, which was bonded to three Ga)", "note": "In r²SCAN another route's end, with the products placed otherwise, lies 0.13 eV under this one's, so the barrier from there is that much higher.", "HSE06": 1.53, "HISS": 1.76, "r²SCAN": 1.52}, {"member": "at a depth of 3.3 Å (O103, which was bonded to three Ga)", "note": "In r²SCAN another route's end, with the products placed otherwise, lies 0.90 eV under this one's, so the barrier from there is that much higher.", "HSE06": 2.42, "HISS": 2.7, "r²SCAN": 2.43}, {"member": "at a depth of 6.0 Å (O65, which was bonded to four Ga)", "HSE06": 1.83, "HISS": 2.09, "r²SCAN": 1.8}], "agreement": {"margin": 0.05, "all methods": {"on_each_member's_sign": {"agree": 3, "disagree": 0}, "on_each_pair's_order": {"agree": 3, "disagree": 0}}, "HISS against HSE06": {"on_each_member's_sign": {"agree": 3, "disagree": 0}, "on_each_pair's_order": {"agree": 3, "disagree": 0}, "mean_difference": 0.257, "mean_absolute_difference_as_percent_of_the_mean_size": 13.3, "mean_absolute_difference_in_changes_between_members_as_percent_of_their_mean_size": 5.6}, "r²SCAN against HSE06": {"on_each_member's_sign": {"agree": 3, "disagree": 0}, "on_each_pair's_order": {"agree": 3, "disagree": 0}, "mean_difference": -0.01, "mean_absolute_difference_as_percent_of_the_mean_size": 0.9, "mean_absolute_difference_in_changes_between_members_as_percent_of_their_mean_size": 4.5}}}, {"quantity": "the reverse barrier, in eV", "methods_and_checks": ["Plane-wave PAW DFT, with waves that fade out about a cutoff of 510 eV and end at 561, the one k-point (¼, ¼, ¼) and 0.01 eV of Gaussian smearing. A learned potential proposed each route, and r²SCAN and HSE06 each relaxed its ends and its elastic band, unless a member's note says otherwise. The other hybrids are single points on HSE06's path, and the other functionals on r²SCAN's. Each member has its own lowest route, so the partner atoms can differ, as well as what the series changes. A route has a start and an end. Each is this route's own local minimum, with the reactants or the products side by side, and their lowest form can lie well under it. Against 10 measured activation energies of H₂'s reaction with dangling bonds and of the H's loss, with zero-point terms, HSE06 was 0.35 eV off on average (16% of their size). That missed our marks, but beat predicting no change between like cases. The others' mean misses were: HISS 0.36 eV (17%), r²SCAN 0.39 eV (18%). At the Si and Ge of a channel, its barriers counted from H₂ in the gas were on average 0.33 eV too low (21%), and its energies to free an H atom 0.48 eV too high (18%). Some of the measured barriers count from H₂ dissolved in the oxide, which could move that first error by 0.1 eV (6%) either way. Those are all in Si, SiGe, SiC or SiO₂, and no other material's, passivant's or step's energy was checked. On amorphous Al₂O₃ on β-Ga₂O₃(-201): The Al₂O₃ has partly ordered, following the crystal, with its O in five planes, so it is no true glass, though its band edges are taken as the glass's."], "members": [{"member": "at a depth of 1.1 Å (O145, which was bonded to three Ga)", "note": "In r²SCAN another route's end, with the products placed otherwise, lies 0.13 eV under this one's, so the barrier from there is that much higher.", "HSE06": 0.4, "HISS": 0.44, "r²SCAN": 0.32}, {"member": "at a depth of 3.3 Å (O103, which was bonded to three Ga)", "note": "In r²SCAN another route's end, with the products placed otherwise, lies 0.90 eV under this one's, so the barrier from there is that much higher.", "HSE06": 0.43, "HISS": 0.61, "r²SCAN": 0.33}, {"member": "at a depth of 6.0 Å (O65, which was bonded to four Ga)", "HSE06": 0.75, "HISS": 0.79, "r²SCAN": 0.66}], "agreement": {"margin": 0.05, "all methods": {"on_each_member's_sign": {"agree": 3, "disagree": 0}, "on_each_pair's_order": {"agree": 2, "disagree": 0, "too_close_to_tell": 1}}, "HISS against HSE06": {"on_each_member's_sign": {"agree": 3, "disagree": 0}, "on_each_pair's_order": {"agree": 2, "disagree": 0, "too_close_to_tell": 1}, "mean_difference": 0.0867, "mean_absolute_difference_as_percent_of_the_mean_size": 16.5, "mean_absolute_difference_in_changes_between_members_as_percent_of_their_mean_size": 40.0}, "r²SCAN against HSE06": {"on_each_member's_sign": {"agree": 3, "disagree": 0}, "on_each_pair's_order": {"agree": 2, "disagree": 0, "too_close_to_tell": 1}, "mean_difference": -0.09, "mean_absolute_difference_as_percent_of_the_mean_size": 17.1, "mean_absolute_difference_in_changes_between_members_as_percent_of_their_mean_size": 5.7}}}, {"quantity": "the reaction energy, in eV", "methods_and_checks": ["Plane-wave PAW DFT, with waves that fade out about a cutoff of 510 eV and end at 561, the one k-point (¼, ¼, ¼) and 0.01 eV of Gaussian smearing. A learned potential proposed each route, and r²SCAN and HSE06 each relaxed its ends and its elastic band, unless a member's note says otherwise. The other hybrids are single points on HSE06's path, and the other functionals on r²SCAN's. Each member has its own lowest route, so the partner atoms can differ, as well as what the series changes. A route has a start and an end. Each is this route's own local minimum, with the reactants or the products side by side, and their lowest form can lie well under it. Against 10 measured activation energies of H₂'s reaction with dangling bonds and of the H's loss, with zero-point terms, HSE06 was 0.35 eV off on average (16% of their size). That missed our marks, but beat predicting no change between like cases. The others' mean misses were: HISS 0.36 eV (17%), r²SCAN 0.39 eV (18%). At the Si and Ge of a channel, its barriers counted from H₂ in the gas were on average 0.33 eV too low (21%), and its energies to free an H atom 0.48 eV too high (18%). Some of the measured barriers count from H₂ dissolved in the oxide, which could move that first error by 0.1 eV (6%) either way. Those are all in Si, SiGe, SiC or SiO₂, and no other material's, passivant's or step's energy was checked. On amorphous Al₂O₃ on β-Ga₂O₃(-201): The Al₂O₃ has partly ordered, following the crystal, with its O in five planes, so it is no true glass, though its band edges are taken as the glass's."], "members": [{"member": "at a depth of 1.1 Å (O145, which was bonded to three Ga)", "note": "In r²SCAN another route's end, with the products placed otherwise, lies 0.13 eV under this one's, so the barrier from there is that much higher.", "HSE06": 1.13, "HISS": 1.33, "r²SCAN": 1.21}, {"member": "at a depth of 3.3 Å (O103, which was bonded to three Ga)", "note": "In r²SCAN another route's end, with the products placed otherwise, lies 0.90 eV under this one's, so the barrier from there is that much higher.", "HSE06": 1.99, "HISS": 2.09, "r²SCAN": 2.1}, {"member": "at a depth of 6.0 Å (O65, which was bonded to four Ga)", "HSE06": 1.09, "HISS": 1.3, "r²SCAN": 1.14}], "agreement": {"margin": 0.05, "all methods": {"on_each_member's_sign": {"agree": 3, "disagree": 0}, "on_each_pair's_order": {"agree": 2, "disagree": 0, "too_close_to_tell": 1}}, "HISS against HSE06": {"on_each_member's_sign": {"agree": 3, "disagree": 0}, "on_each_pair's_order": {"agree": 2, "disagree": 0, "too_close_to_tell": 1}, "mean_difference": 0.17, "mean_absolute_difference_as_percent_of_the_mean_size": 12.1, "mean_absolute_difference_in_changes_between_members_as_percent_of_their_mean_size": 12.2}, "r²SCAN against HSE06": {"on_each_member's_sign": {"agree": 3, "disagree": 0}, "on_each_pair's_order": {"agree": 2, "disagree": 0, "too_close_to_tell": 1}, "mean_difference": 0.08, "mean_absolute_difference_as_percent_of_the_mean_size": 5.7, "mean_absolute_difference_in_changes_between_members_as_percent_of_their_mean_size": 6.7}}}]}